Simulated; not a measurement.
{"formula": "TlPt2S3", "space_group": "P-3m1", "property": "band gap", "method": {"name": "HSE06, without phonons or spin–orbit coupling, but for the values that name the coupling", "program": "dft", "known_error": "In our tests on nine compounds of Pd, Pt or Ir without moments, none an oxide, fluoride or chloride, HSE06 missed the measured gap by 0.3 eV on average, either way."}, "notes": ["HSE06's band edges were sought on its k-mesh, at points where the ground state's bands lie at or near their edges, and where its own levels pointed to a narrower gap. So a place that symmetry doesn't fix is usually taken from those bands, and is only rough.", "The change that spin–orbit coupling makes to the gap is from HSE06 made self-consistent with it.", "Coordinates of k are in the reciprocal axes of the conventional cell."], "values": {"band_gap_eV": 1.58, "gap_type": "indirect, but nearly direct", "valence_top_at": "M", "conduction_bottom_at": "near k = (0, 0.43, 0.06)", "least_direct_gap_eV": 1.59, "least_direct_gap_at": "near k = (0, 0.43, 0.06)", "band_gap_with_spin_orbit_eV": 1.51, "least_direct_gap_with_spin_orbit_eV": 1.52}, "structure": {"cell": {"a": 7.136, "c": 6.079}, "sites": [["Tl", "2d", "1/3", "2/3", 0.3736], ["Pt", "1a", 0, 0, 0], ["Pt", "3e", 0.5, 0, 0], ["S", "6i", 0.1698, 0.8302, 0.8075]], "relaxed_in": "r²SCAN", "starting_structure": "a calculated one from the Materials Project"}, "ground_state": {"method": "r²SCAN", "program": "dft", "energy_above_hull_meV_per_atom": 0, "band_gap_eV": 1.14, "band_gap_with_spin_orbit_eV": 1.06, "magnetic_order": "none"}, "notes_on_the_results": {"notes": ["At their nearest, the two edges' k-points lie 0.09 Å⁻¹ apart."]}, "run_times": {"this_property": ["HSE06 single point with band energies, 2 runs (12 atoms): 18 s (18 k-points, bands at 2 k-points) and 46 s (80 k-points, bands at 9 k-points) on 16 vCPUs (AMD EPYC).", "HSE06+SOC single point with band energies (12 atoms, 18 k-points, bands at 2 k-points): 1.9 min on 16 vCPUs (AMD EPYC).", "Together these used 47 vCPU-minutes."]}}